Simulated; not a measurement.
{"formula": "Ba3AgAu", "space_group": "Pnma", "property": "electric field gradients and quadrupole couplings", "method": {"name": "r²SCAN", "program": "dft", "known_error": "In our tests on 74 crystals, 83 quadrupole couplings of various elements lay typically 10% from the measured ones, and within 25% four times in five, though small ones can be far off."}, "notes": ["The gradients are for atoms at rest. Vzz is the tensor's principal value of largest size. A coupling is the size of eQVzz/h, for the isotope's tabulated quadrupole moment Q (Stone, IAEA, INDC(NDS)-0833, 2021). A site's number counts its element's sites in the structure's order. The gradients are calculated with harder PAW data than usual, which can change the gradients at elements other than Au by about a tenth.", "Spin–orbit coupling is left out, which can move the gradients at and beside Au. In our tests it moved some heavy elements' by next to nothing, and Bi's in Bi₂Se₃ by over half."], "caution": "Some of these results are doubtful; see the notes after them.", "values": {"sites": {"Ba1": {"Vzz_1e21_V_per_m2": 4.82, "asymmetry": 0.06, "isotope": "137Ba", "quadrupole_coupling_size_MHz": 27.5, "highest_NQR_line_MHz": 13.7}, "Ba2": {"Vzz_1e21_V_per_m2": -3.54, "asymmetry": 0.41, "isotope": "137Ba", "quadrupole_coupling_size_MHz": 20.2, "highest_NQR_line_MHz": 10.4}, "Ba3": {"Vzz_1e21_V_per_m2": -4.95, "asymmetry": 0.84, "isotope": "137Ba", "quadrupole_coupling_size_MHz": 28.2, "highest_NQR_line_MHz": 15.7}, "Ag": {"Vzz_1e21_V_per_m2": -4.12, "asymmetry": 0.1}}}, "structure": {"cell": {"a": 13.137, "b": 4.793, "c": 12.923}, "sites": [["Ba", "4c", 0.047, 0.25, 0.1345], ["Ba", "4c", 0.2296, 0.25, 0.8048], ["Ba", "4c", 0.3903, 0.25, 0.0609], ["Ag", "4c", 0.3034, 0.25, 0.5075], ["Au", "4c", 0.4923, 0.25, 0.8117]], "relaxed_in": "r²SCAN", "starting_structure": "a calculated one from the Alexandria database"}, "ground_state": {"method": "r²SCAN", "program": "dft", "energy_above_hull_meV_per_atom": 32, "magnetic_order": "none"}, "notes_on_the_results": {"notes": ["Among the atoms of Au, Vzz lies along 2 different directions.", "By Löwdin's projections, Au's d orbitals hold 9.70 electrons, and dxy + dx²−y² − (dxz + dyz)/2 − dz² is 0.00, with z along the axis of Vzz. These counts move charge from anions to cations, so they compare only between sites with like neighbours, and to about 0.03 electron. A positive imbalance makes Vzz more positive, but uneven p orbitals, which aren't counted, often outweigh it.", "At Ba1, Ba2, Ba3 and Ag, a coarser mesh of k-points may change the gradient by up to a quarter, or by 0.04 × 10²¹ V/m² where it is small.", "Where the asymmetry is near 1, Vzz's sign and axis say little."]}, "run_times": {"this_property": ["r²SCAN single point with electric field gradients, 2 runs (20 atoms, 800 eV cutoff): 1.8 min (108 k-points) and 3.2 min (240 k-points) on 16 vCPUs (Intel Xeon).", "r²SCAN single point (20 atoms, 108 k-points): 48 s on 16 vCPUs (Intel Xeon).", "Together these used 92 vCPU-minutes."]}}